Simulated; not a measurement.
{"formula": "Ru6PdP4", "space_group": "P-6m2", "property": "plasma frequency and Fermi velocity", "method": {"name": "r²SCAN", "program": "The DFT code and BoltzTraP2 26.3.1", "known_error": "In our tests on 28 metals, its plasma frequencies missed the measured ones by 13% in the median and were mostly too high, most of all in the magnets Fe and FeSn, at 1.7 and 2.6 times the measured."}, "notes": ["BoltzTraP2 interpolated the bands from 294 irreducible k-points. The sums over the Fermi surface are at 300 K, without spin–orbit coupling. The plasma frequency is Drude's, unscreened. All electrons are taken to have one mean free path λ, which isn't calculated. Correlations that make electrons heavier are left out."], "structure": {"cell": {"a": 7, "c": 3.483}, "sites": [["Ru", "3j", 0.5376, 0.4624, 0], ["Ru", "3k", 0.1933, 0.8067, 0.5], ["Pd", "1a", 0, 0, 0], ["P", "1c", "1/3", "2/3", 0], ["P", "3k", 0.8165, 0.1835, 0.5]], "relaxed_in": "r²SCAN", "starting_structure": "a calculated one from the Alexandria database"}, "values": {"plasma_frequency_eV": 2.34, "rms_fermi_velocity_1e5_m_per_s": 1.99, "resistivity_times_mean_free_path_1e-16_ohm_m2": 22.4, "lowest_plasma_frequency_eV": 2.15, "highest_plasma_frequency_eV": 2.69, "resistivity_times_mean_free_path_along_best_axis_1e-16_ohm_m2": 17.7, "resistivity_times_mean_free_path_along_worst_axis_1e-16_ohm_m2": 25.8}, "ground_state": {"method": "r²SCAN", "program": "dft", "energy_above_hull_meV_per_atom": 91, "magnetic_order": "none"}, "notes_on_the_results": {"notes": ["The plasma frequency is 2.15 eV in the ab plane and 2.69 along c, with a root mean square of 2.34. On their own k-mesh, these sums have 0.71 states per eV and atom at the Fermi level.", "The resistivity times λ is 25.8 × 10⁻¹⁶ Ω m² in the ab plane and 17.7 along c, with a harmonic mean of 22.4."]}, "run_times": {"this_property": ["r²SCAN single point with band energies (11 atoms, 396 k-points, bands at 56 k-points): 42 s on 4 vCPUs (Intel Xeon).", "r²SCAN single point with band energies, 4 runs (11 atoms, 396 k-points): from 8 s (bands at 140 k-points) to 17 s (bands at 320 k-points) on 16 vCPUs (AMD EPYC), summing to 51 s.", "BoltzTraP2, band interpolation and Boltzmann transport, 3 runs (11 atoms, 7 bands): from 4 s (56 irreducible k-points) to 7 s (294 irreducible k-points) on 4 vCPUs (AMD EPYC), summing to 16 s.", "Together these used 17 vCPU-minutes."]}}